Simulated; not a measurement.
{"formula": "Cr2CoIr9", "space_group": "P4/mmm", "property": "Bader charges", "method": {"name": "r²SCAN, with Bader's analysis of the density", "program": "our DFT code", "known_error": "In our tests on over 100 crystals, our DFT code's and VASP's mean charges of an element differed by 0.01 e in the median, and by about 0.3 e at most, in perchlorates, where our DFT code's match a calculation with all the electrons."}, "notes": ["Sites are numbered by element in the order of the structure's list, and are given only where an element's atoms differ by 0.05 e or more.", "A Bader charge is not an oxidation state: in a salt it's usually smaller, and in an alloy it also counts how the atoms share the space.", "Our own script averages the atoms' charges, and gives any maximum of the density on a bond between two like atoms of a non-metal or metalloid to those atoms.", "Electrons between the atoms, as in an electride, count as an atom's unless the density has a maximum there.", "The values leave out spin–orbit coupling.", "The remaining notes are on the crystal's structure and ground state.", "r²SCAN puts the magnetic metals Cr, Fe and Co too low in energy beside many of their compounds, so one that has been made can seem unstable, most of all where that element is among its competing phases.", "r²SCAN can give a metal moments that are too large, or that the real one lacks, and can choose the wrong order."], "structure": {"cell": {"a": 3.799, "c": 11.399}, "sites": [["Cr", "2g", 0, 0, 0.3324], ["Co", "1a", 0, 0, 0], ["Ir", "1c", 0.5, 0.5, 0], ["Ir", "2e", 0, 0.5, 0.5], ["Ir", "2h", 0.5, 0.5, 0.3329], ["Ir", "4i", 0, 0.5, 0.1662]], "relaxed_in": "r²SCAN", "starting_structure": "a calculated one from the Alexandria database"}, "values": {"mean_charges_e": {"Cr": 1.15, "Co": 0.6, "Ir": -0.32}, "charges_of_unlike_sites_e": {"Ir1": -0.23, "Ir2": -0.37, "Ir3": -0.36, "Ir4": -0.3}, "mean_basin_volumes_Å3": {"Cr": 8.7, "Co": 9.4, "Ir": 15.3}}, "ground_state": {"method": "r²SCAN", "program": "our DFT code", "energy_above_hull_meV_per_atom": 27, "magnetic_order": "ferrimagnetic"}, "run_times": {"this_property": ["Our DFT code, r²SCAN single point with Bader charges (12 atoms, 486 k-points, spin-polarised): 22 s on 16 vCPUs (AMD EPYC)."]}}